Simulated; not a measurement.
{"formula": "ZrGa2", "space_group": "Cmmm", "property": "Bader charges", "method": {"name": "r²SCAN, with Bader's analysis of the density", "program": "our DFT code", "known_error": "In our tests on over 100 crystals, our DFT code's and VASP's mean charges of an element differed by 0.01 e in the median, and by about 0.3 e at most, in perchlorates, where our DFT code's match a calculation with all the electrons."}, "notes": ["Sites are numbered by element in the order of the structure's list, and are given only where an element's atoms differ by 0.05 e or more.", "A Bader charge is not an oxidation state: in a salt it's usually smaller, and in an alloy it also counts how the atoms share the space.", "Our own script averages the atoms' charges, and gives any maximum of the density on a bond between two like atoms of a non-metal or metalloid to those atoms.", "Electrons between the atoms, as in an electride, count as an atom's unless the density has a maximum there.", "The remaining notes are on the crystal's structure and ground state.", "A real form can lie above another if it is made at high pressure or temperature. DFT can also misrank two forms, as r²SCAN puts rutile above anatase, and hcp Co above bcc."], "values": {"mean_charges_e": {"Zr": 1.24, "Ga": -0.62}, "charges_of_unlike_sites_e": {"Ga1": -0.51, "Ga2": -0.5, "Ga3": -0.74}, "mean_basin_volumes_Å3": {"Zr": 15.3, "Ga": 18.9}}, "structure": {"cell": {"a": 3.986, "b": 12.917, "c": 4.127}, "sites": [["Zr", "4i", 0, 0.3508, 0], ["Ga", "2a", 0, 0, 0], ["Ga", "2c", 0.5, 0, 0.5], ["Ga", "4j", 0, 0.1788, 0.5]], "relaxed_in": "r²SCAN", "starting_structure": "a measured one from the Crystallography Open Database"}, "ground_state": {"method": "r²SCAN", "program": "our DFT code", "energy_above_hull_meV_per_atom": 26, "magnetic_order": "none"}, "notes_on_the_results": {"notes": ["The remaining notes are on the crystal's structure and ground state.", "The crystal lies 26 meV per atom above another structure of this formula, one from our own calculations in space group Imma."]}, "run_times": {"this_property": ["Our DFT code, r²SCAN single point with Bader charges (6 atoms, 864 k-points): 32 s on 4 vCPUs (AMD EPYC)."]}}